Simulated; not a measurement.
{"reaction": "W(NtBu)2(NMe2)2 → W(NtBu)2H(NMe2) + MeN=CH2", "what": "β-Hydride elimination from NMe2 in bis(tert-butylimido)bis(dimethylamido)tungsten (BTBMW), in the gas", "ligands": {"NtBu": "tert-butylimido", "NMe2": "dimethylamido"}, "about": "Each species is calculated as one uncharged molecule in vacuum, in its lowest form found, whatever its form in a real solid, liquid or vapour. Molecules are chosen to fill series, and some have never been made.", "series": ["β-Hydride elimination from X in W(NtBu)2X2, in the gas"], "method": {"program": "The DFT code, in Gaussian basis sets, with all electrons and scalar relativity (X2C).", "structures": "Shapes, conformers and spins were searched with the learned potential OrbMol-v2. The lowest few of each spin were then relaxed in PBE0-D3(BJ), which also gave the harmonic vibrations. That used x2c-TZVPPall on C and H, and the energies' basis on other atoms.", "energies": "Single points on those structures, each with a search for lower electronic states, in x2c-TZVPPall (quadruple zeta from K on) with added diffuse functions, and with no counterpoise correction. Open shells are unrestricted, and so is a singlet where that lowers it. Each species has the spin that is lowest in ωB97M-V, which is the main method. ωB97M(2) is a double hybrid.", "thermal_terms": "An ideal gas at 1 bar, of rigid rotors with PBE0-D3(BJ)'s unscaled harmonic vibrations. The entropy of modes under about 100 cm⁻¹ is damped by Grimme's formula. Only one conformer counts, so entropies and free energies of floppy molecules are rough. All the methods share these terms, and the spin–orbit shift.", "charges_and_bond_orders": "Intrinsic charges and spin populations come from the DFT code's own form of intrinsic atomic orbitals, and bond orders are Wiberg–Mayer indices in similar orbitals.", "spin_orbit_coupling": "Its shift is that of self-consistent two-component PBE0, in a triple-zeta basis with spin–orbit core potentials on heavy atoms. A light degenerate radical has its first-order lowering instead, and a free F, Cl or Br atom has its hydride's shift plus that lowering (an atom's from the DFT code's built-in PBE atom)."}, "check_against_measurements": "This kind of step is unchecked, as the check had no such case. On 16 measured enthalpies of reductive elimination (of H2, CH4, SiH4 or a halogen, mostly from groups 13 and 14), ωB97M-V is off by a mean of 11 kJ/mol (3.7%), and passes the marks that were set beforehand.", "check_of_the_search": "Of 139 random reactions that were searched again, with 2.5 times the effort and other random starts, 0 of 263 species and 2 of 32 saddles came out over 4 kJ/mol lower. The largest fall in a barrier was 41 kJ/mol (13%). The reaction enthalpies moved by a mean of 0.1 kJ/mol (0.04%). That leaves out 1 whose repeat hadn't ended.", "products_less_reactants": {"enthalpy_at_298_K_kJ_per_mol": {"ωB97M-V": 151.6, "PBE0-D3(BJ)": 168.7, "r²SCAN-D4": 163.9, "ωB97M(2)": 157.5}, "agreement": "The 4 values agree on its sign. They span 17 kJ/mol, or 11% of ωB97M-V's.", "its_parts_kJ_per_mol": {"ωB97M-V electronic energy": 167.7, "spin–orbit shift": -0.3, "PBE0-D3(BJ) zero-point energy": -15.2, "heating to 298 K": -0.6}, "PBE0-D3(BJ)_entropy_at_298_K_J_per_mol_K": 172, "ωB97M-V_Gibbs_energy_at_1_bar_kJ_per_mol": {"298 K": 100, "500 K": 63, "700 K": 26}, "D3(BJ)_dispersion's_part_of_PBE0's_value_kJ_per_mol": 21.1}, "barrier": {"path": "One step, in the reactant's spin, in which a hydrogen moves from the ligand's β carbon to the centre, through a four-membered ring. No other mechanism was searched, and one may be faster.", "search": "It's the lowest found in 48 tries with the learned potential OrbMol-v2, refined in PBE0-D3(BJ). It was followed downhill to both sides in PBE0-D3(BJ) too. ", "check_against_measurements": "This reaction counts as unchecked, as the check had too few cases like it. A check on 9 measured activation energies (of β-hydride elimination from alkyls of B, Al and Ga, and of the decay of SiH4, Si2H6 and GeH4) missed its marks, as only 5 gave a saddle in PBE0. With ωB97M-V added for such saddles, 9 of the same cases give one, and ωB97M-V is off by a mean of 10 kJ/mol (6.3%), and most on Si2H6, whose saddle lies under its products. Its changes between like molecules are 83% off, and too few are clear for a verdict.", "from_the_separate_reactants_to_the_saddle_without_tunnelling": {"enthalpy_at_298_K_kJ_per_mol": {"ωB97M-V": 210.1, "PBE0-D3(BJ)": 213.2, "r²SCAN-D4": 201.0, "ωB97M(2)": 206.3}, "agreement": "The 4 values agree on its sign. They span 12 kJ/mol, or 6% of ωB97M-V's.", "its_parts_kJ_per_mol": {"ωB97M-V electronic energy": 225.0, "spin–orbit shift": 0.3, "PBE0-D3(BJ) zero-point energy": -12.6, "heating to 298 K": -2.5}, "PBE0-D3(BJ)_entropy_at_298_K_J_per_mol_K": -23, "ωB97M-V_Gibbs_energy_at_1_bar_kJ_per_mol": {"298 K": 217, "500 K": 220, "700 K": 223}, "D3(BJ)_dispersion's_part_of_PBE0's_value_kJ_per_mol": -5.9}, "saddle_in_PBE0-D3(BJ)": {"imaginary_wavenumber_cm⁻¹": 169, "breaking": [{"bond": "C–H", "length_Å": 1.923, "order": 0.19}, {"bond": "W–N", "length_Å": 2.352, "order": 0.29}], "forming": [{"bond": "W–H", "length_Å": 1.822, "order": 0.5}], "moving_hydrogen's_intrinsic_charge_e": -0.28, "centre's_intrinsic_charge_e": 1.36, "atoms_Å": "W 0.000 0.000 0.000; C 1.600 2.442 2.481; C 2.204 1.140 1.956; C 2.666 0.270 3.126; C 3.399 1.466 1.056; N 1.239 0.417 1.187; H 0.730 2.240 3.108; H 1.279 3.070 1.649; H 2.332 2.994 3.074; H 3.083 -0.669 2.757; H 3.431 0.784 3.711; H 1.828 0.036 3.784; H 3.073 2.065 0.204; H 3.852 0.550 0.674; H 4.157 2.024 1.610; C -0.648 3.645 -0.596; C -1.322 2.515 -1.371; C -2.831 2.544 -1.120; C -1.038 2.667 -2.865; N -0.818 1.253 -0.930; H -0.843 3.534 0.472; H 0.432 3.615 -0.753; H -1.022 4.618 -0.922; H -3.322 1.742 -1.673; H -3.036 2.411 -0.057; H -3.258 3.497 -1.442; H 0.036 2.620 -3.054; H -1.414 3.625 -3.233; H -1.522 1.868 -3.429; C 2.256 -1.642 -1.095; N 1.120 -0.806 -1.391; C 0.720 -0.916 -2.772; H 3.073 -1.435 -1.799; H 2.609 -1.458 -0.082; H 2.011 -2.710 -1.182; H 1.582 -0.743 -3.430; H -0.050 -0.184 -3.002; H 0.326 -1.916 -3.006; C -1.167 -0.282 3.021; N -1.618 0.121 1.703; C -2.234 -0.792 1.026; H -0.681 0.558 3.511; H -0.442 -1.103 2.961; H -2.015 -0.604 3.631; H -0.780 -1.643 0.097; H -2.708 -0.519 0.088; H -2.492 -1.770 1.440"}}, "rates": {"method": "Transition-state theory for this one path, with no tunnelling or recrossing. It's capped where the step or its reverse would outrun the collisions of hard spheres 5 Å across. It's the forward rate alone, in the high-pressure limit, so a small molecule at a reactor's pressure can be far slower, and a surface far faster. The rates aren't checked against measurements, and an error of 10 kJ/mol changes one 8-fold at 300 °C. The methods share their entropies, whose error can be tenfold too, and isn't in the spread.", "200 °C": {"log10_of_the_rate_per_s": {"ωB97M-V": -11.3, "PBE0-D3(BJ)": -11.6, "r²SCAN-D4": -10.3, "ωB97M(2)": -10.9}, "spread_across_methods_in_powers_of_ten": 1.3, "in_ωB97M-V": {"set_by": "the saddle", "ΔH_kJ_per_mol": 210, "log10_of_the_prefactor_of_exp(−ΔH/RT)_per_s": 11.9}}, "300 °C": {"log10_of_the_rate_per_s": {"ωB97M-V": -7.1, "PBE0-D3(BJ)": -7.4, "r²SCAN-D4": -6.3, "ωB97M(2)": -6.8}, "spread_across_methods_in_powers_of_ten": 1.1, "in_ωB97M-V": {"set_by": "the saddle", "ΔH_kJ_per_mol": 209, "log10_of_the_prefactor_of_exp(−ΔH/RT)_per_s": 12.0}}, "400 °C": {"log10_of_the_rate_per_s": {"ωB97M-V": -4.2, "PBE0-D3(BJ)": -4.4, "r²SCAN-D4": -3.5, "ωB97M(2)": -3.9}, "spread_across_methods_in_powers_of_ten": 0.9, "in_ωB97M-V": {"set_by": "the saddle", "ΔH_kJ_per_mol": 209, "log10_of_the_prefactor_of_exp(−ΔH/RT)_per_s": 12.1}}}, "species": [{"species": "W(NtBu)2(NMe2)2", "name": "bis(tert-butylimido)bis(dimethylamido)tungsten (BTBMW)", "formula": "C12H30N4W", "spin": "singlet", "starts_relaxed": {"by the learned potential": 48, "by DFT, until clearly higher": 2}, "in_PBE0-D3(BJ)": {"bonds_to_the_centre": [{"ligand": "NtBu", "count": 2, "distances_Å": {"W–N": 1.756}, "bond_order": 1.8, "relaxed_force_constant_N_per_m": 722, "ligand's_intrinsic_charge_e": -0.45}, {"ligand": "NMe2", "count": 2, "distances_Å": {"W–N": 1.961}, "bond_order": 0.89, "relaxed_force_constant_N_per_m": 376, "ligand's_intrinsic_charge_e": -0.29}], "angles_degrees": {"N–W–N": [107, 112, 116]}, "centre's_charge_e": {"intrinsic": 1.49, "Bader": 2.55}, "dipole_moment_D": 0.4, "highest_filled_level_eV": -5.62, "orbital_gap_eV": 5.31, "zero_point_energy_kJ_per_mol": 1094.8, "entropy_at_298_K_J_per_mol_K": 695, "strongest_harmonic_infrared_bands_[cm⁻¹,km/mol]": [[1008, 240], [1304, 482], [2980, 506], [3046, 164], [3129, 189]], "atoms_Å": "W 0.000 0.000 0.000; C 1.493 2.528 2.375; C 2.167 1.233 1.928; C 2.555 0.401 3.151; C 3.411 1.552 1.100; N 1.265 0.466 1.126; H 0.586 2.307 2.940; H 1.217 3.128 1.507; H 2.163 3.117 3.006; H 3.024 -0.534 2.841; H 3.257 0.948 3.785; H 1.669 0.161 3.742; H 3.137 2.134 0.218; H 3.892 0.632 0.765; H 4.131 2.126 1.688; C -0.203 3.460 -1.581; C -1.376 2.621 -1.078; C -2.001 3.277 0.153; C -2.425 2.484 -2.182; N -0.910 1.314 -0.729; H 0.555 3.554 -0.801; H 0.259 2.984 -2.448; H -0.535 4.460 -1.868; H -2.827 2.670 0.525; H -1.260 3.369 0.948; H -2.381 4.272 -0.090; H -1.991 2.006 -3.062; H -2.809 3.464 -2.475; H -3.261 1.874 -1.837; C 2.085 -1.734 -1.318; N 0.862 -0.980 -1.463; C 0.359 -1.026 -2.816; H 2.856 -1.365 -2.009; H 2.470 -1.651 -0.302; H 1.926 -2.798 -1.539; H 1.110 -0.649 -3.525; H -0.539 -0.420 -2.914; H 0.114 -2.055 -3.115; C -0.930 -1.903 2.150; N -1.274 -1.114 0.990; C -2.674 -1.231 0.655; H 0.119 -1.769 2.410; H -1.106 -2.972 1.970; H -1.540 -1.610 3.016; H -2.921 -0.597 -0.194; H -3.305 -0.933 1.504; H -2.937 -2.267 0.399"}}, {"species": "W(NtBu)2H(NMe2)", "name": "bis(tert-butylimido)(dimethylamido)hydridotungsten", "formula": "C10H25N3W", "spin": "singlet", "starts_relaxed": {"by the learned potential": 40, "by DFT, until clearly higher": 2}, "in_PBE0-D3(BJ)": {"bonds_to_the_centre": [{"ligand": "NtBu", "count": 2, "distances_Å": {"W–N": 1.751}, "bond_order": 1.84, "relaxed_force_constant_N_per_m": 735, "ligand's_intrinsic_charge_e": -0.42}, {"ligand": "H", "count": 1, "distances_Å": {"W–H": 1.721}, "bond_order": 0.78, "relaxed_force_constant_N_per_m": 221, "ligand's_intrinsic_charge_e": -0.26}, {"ligand": "NMe2", "count": 1, "distances_Å": {"W–N": 1.945}, "bond_order": 0.98, "relaxed_force_constant_N_per_m": 390, "ligand's_intrinsic_charge_e": -0.22}], "angles_degrees": {"H–W–N": [102, 109], "N–W–N": [113, 116]}, "centre's_charge_e": {"intrinsic": 1.32, "Bader": 2.35}, "dipole_moment_D": 2.11, "highest_filled_level_eV": -6.69, "orbital_gap_eV": 5.93, "zero_point_energy_kJ_per_mol": 900.4, "entropy_at_298_K_J_per_mol_K": 607, "strongest_harmonic_infrared_bands_[cm⁻¹,km/mol]": [[1013, 140], [1303, 475], [3002, 179], [3048, 164], [3134, 214]], "atoms_Å": "W 0.000 0.000 0.000; C -3.483 -1.265 -0.986; C -2.673 -0.152 -1.649; C -2.202 -0.597 -3.032; C -3.525 1.111 -1.770; N -1.536 0.143 -0.829; H -2.878 -2.167 -0.886; H -3.809 -0.957 0.009; H -4.367 -1.502 -1.583; H -1.589 -1.496 -2.951; H -1.600 0.185 -3.495; H -3.054 -0.813 -3.681; H -3.864 1.436 -0.785; H -4.401 0.927 -2.396; H -2.943 1.919 -2.215; C 0.000 -3.684 -0.788; C 1.245 -2.803 -0.706; C 1.889 -2.680 -2.086; C 2.242 -3.401 0.286; N 0.875 -1.495 -0.254; H -0.713 -3.264 -1.498; H 0.264 -4.692 -1.113; H -0.485 -3.749 0.188; H 1.181 -2.250 -2.795; H 2.763 -2.029 -2.039; H 2.202 -3.660 -2.452; H 3.125 -2.765 0.364; H 2.558 -4.396 -0.035; H 1.789 -3.484 1.276; H 0.979 1.140 -0.840; C -1.171 1.309 2.436; N -0.103 0.507 1.875; C 0.767 -0.024 2.905; H -1.827 1.679 1.651; H -0.759 2.168 2.978; H -1.769 0.722 3.146; H 0.199 -0.630 3.622; H 1.244 0.792 3.460; H 1.547 -0.645 2.466"}}, {"species": "MeN=CH2", "name": "N-methylmethanimine", "formula": "C2H5N", "smiles": "C=NC", "spin": "singlet"}], "run_times": ["search over shapes, conformers and spins, with the learned potential OrbMol-v2, 3 runs (8 to 47 atoms): 23 to 889 s each on 4 vCPUs (AMD EPYC, Intel Xeon).", "PBE0-D3(BJ) relaxations and vibrations, in the DFT code (47 atoms): 489 s on 32 vCPUs (AMD EPYC).", "single points in four functionals, with PBE0's charges and bond orders, in the DFT code, 2 runs (47 atoms): 166 to 209 s each on 32 vCPUs (AMD EPYC).", "PBE0-D3(BJ) relaxations and vibrations, in the DFT code (39 atoms): 508 s on 16 vCPUs (AMD EPYC).", "single points in four functionals, with PBE0's charges and bond orders, in the DFT code (39 atoms): 202 s on 16 vCPUs (AMD EPYC).", "PBE0-D3(BJ) relaxations and vibrations, in the DFT code (8 atoms): 34 s on 4 vCPUs (AMD EPYC).", "single points in four functionals, with PBE0's charges and bond orders, in the DFT code (8 atoms): 23 s on 4 vCPUs (AMD EPYC).", "PBE0 single points without and with spin–orbit coupling, in the DFT code, 3 runs (39 to 47 atoms): 21 to 27 s each on 16 vCPUs (AMD EPYC).", "PBE0 single points without and with spin–orbit coupling, in the DFT code (8 atoms): 4 s on 4 vCPUs (AMD EPYC).", "search for the saddle point, with the learned potential OrbMol-v2 (47 atoms): 2,549 s on 4 vCPUs (AMD EPYC).", "PBE0-D3(BJ) saddle search and vibrations, in the DFT code (47 atoms): 917 s on 32 vCPUs (AMD EPYC)."]}